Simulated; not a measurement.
{"formula": "Rh3Se8", "space_group": "R-3", "property": "plasma frequency and Fermi velocity", "method": {"name": "r²SCAN", "program": "The DFT code and BoltzTraP2 26.3.1", "known_error": "In our tests on 28 metals, its plasma frequencies missed the measured ones by 13% in the median and were mostly too high, most of all in the magnets Fe and FeSn, at 1.7 and 2.6 times the measured."}, "notes": ["BoltzTraP2 interpolated the bands from 178 irreducible k-points. The sums over the Fermi surface are at 300 K, without spin–orbit coupling. The plasma frequency is Drude's, unscreened. All electrons are taken to have one mean free path λ, which isn't calculated. Correlations that make electrons heavier are left out."], "values": {"plasma_frequency_eV": 2.37, "rms_fermi_velocity_1e5_m_per_s": 3.95, "resistivity_times_mean_free_path_1e-16_ohm_m2": 36.7, "lowest_plasma_frequency_eV": 1.08, "highest_plasma_frequency_eV": 2.8, "resistivity_times_mean_free_path_along_best_axis_1e-16_ohm_m2": 26.7, "resistivity_times_mean_free_path_along_worst_axis_1e-16_ohm_m2": 143}, "structure": {"cell": {"a": 8.569, "c": 10.288}, "sites": [["Rh", "9d", 0.5, 0, 0.5], ["Se", "6c", 0, 0, 0.1204], ["Se", "18f", 0.0142, 0.2588, 0.373]], "relaxed_in": "r²SCAN", "starting_structure": "a measured one from the Crystallography Open Database"}, "ground_state": {"method": "r²SCAN", "program": "dft", "energy_above_hull_meV_per_atom": 0, "magnetic_order": "none"}, "notes_on_the_results": {"notes": ["The plasma frequency is 2.80 eV in the ab plane and 1.08 along c, with a root mean square of 2.37.", "The resistivity times λ is 26.7 × 10⁻¹⁶ Ω m² in the ab plane and 143 along c, with a harmonic mean of 36.7."]}, "run_times": {"this_property": ["r²SCAN single point with band energies, 3 runs (11 atoms, 250 k-points): from 12 s (bands at 78 k-points) to 16 s (bands at 320 k-points) on 16 vCPUs (AMD EPYC), summing to 42 s.", "BoltzTraP2, band interpolation and Boltzmann transport, 2 runs (11 atoms, 2 bands): 2 s (78 irreducible k-points) and 2 s (178 irreducible k-points) on 4 vCPUs (AMD EPYC).", "Together these used 11 vCPU-minutes."]}}